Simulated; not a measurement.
{"formula": "La5Au3", "space_group": "P6_3/mcm", "property": "optical response and colour of a metal", "method": {"name": "r²SCAN", "program": "dft", "known_error": "In our tests on 21 metals, its reflectance near 633 nm missed the measured one by 4 percentage points in the median, but by 19 to 28 in copper, TiN and AuAl₂, and in an earlier test by 38 in VN."}, "notes": ["The spectrum is that of independent particles, without local fields or spin–orbit coupling. The free electrons' damping isn't calculated, but taken as 0.1 eV. The transitions between bands are smeared by 0.1 eV, and their lifetimes, which would smooth peaks and dips, are left out.", "A reflectance is a flat surface's at normal incidence, and the colour is that of its mirror reflection in daylight. They and ε are means over polarisations. The film is free-standing and has that mean ε, and the sunlight is AM1.5G. The sphere is far smaller than the wavelength, and a value for a range is a mean over photon energy.", "r²SCAN puts the filled d bands of Au too high, so any transitions from them begin too low, in a true metal by some tenths of an eV. r²SCAN misplaces the f levels of La, so the transitions from or to them are unreliable.", "The lowest plasmon is taken as the first energy at which ε₁ rises through zero with an ε₂ under 2, or under 5 if that zero is sharp. The strongest peak of energy loss can lie far higher. Over 8 eV ε₁ often grazes zero, so the plasmon can be many eV wide, and another zero could have counted. Its energy hasn't been tested against measurement."], "values": {"unscreened_plasma_energy_of_free_electrons_eV": 2.33, "least_unscreened_plasma_energy_over_polarisations_eV": 1.97, "polarisation_of_plasmon_and_onset": "along c", "lowest_plasmon_eV": 10.91, "interband_onset_eV": null, "reflectance_percent": {"450 nm": 58, "550 nm": 67, "633 nm": 70, "650 nm": 70}, "permittivity_at_633_nm": {"ε1": -14, "ε2": 17}, "interband_ε2": {"0.5 eV": 93, "0.75 eV": 63, "1 eV": 46, "1.25 eV": 33, "1.5 eV": 30, "2 eV": 15, "3 eV": 5.9, "5 eV": 5.7}, "plasmonic_quality_−ε1/ε2_at_633_nm": 0.84, "colour_CIELAB": {"L*": 86, "a*": 0, "b*": 7, "C*": 7}, "sunlight_absorbed_by_an_opaque_piece_percent": 33, "daylight_through_a_10_nm_film_percent": 32, "width_of_hyperbolic_range_eV": 0.0, "absorption_of_a_small_sphere_in_water_um2_per_um3": {"400 to 700 nm": 26, "700 to 1350 nm": 4.1}, "mean_interband_ε2_from_800_to_2500_nm": 48}, "structure": {"cell": {"a": 8.886, "c": 7.053}, "sites": [["La", "4d", "1/3", "2/3", 0], ["La", "6g", 0.2442, 0, 0.25], ["Au", "6g", 0.6031, 0, 0.25]], "relaxed_in": "r²SCAN", "starting_structure": "a calculated one from the Alexandria database"}, "ground_state": {"method": "r²SCAN", "program": "dft", "energy_above_hull_meV_per_atom": 41, "magnetic_order": "none"}, "notes_on_the_results": {"notes": ["The free electrons' plasma energy is 2.33 eV (2.0 across c and 2.9 along c). The plasmon is given for light polarised along c, where the crystal conducts best. That polarisation's ε₁ first rises through zero at 4.28 eV, but with an ε₂ of 4.5 that is too damped to count as a plasmon. With such a loss a zero counts only if its width is under a fifth of its energy, and this one's width is 2.24 eV. The lowest zero that is sharp, or has little loss, is the plasmon at 10.91 eV.", "Up to 8 eV, the mean ε₂ of the transitions between bands has a local peak of 6.5 at 5.5 eV. For light polarised along c, the ε₂ of the transitions between bands is already over 1 at 0.3 eV, the lowest energy that is looked at, so no onset is given. A clear window, in which it stays under 1 just above the plasmon, is looked for only where the plasmon lies under 5 eV.", "At 633 nm, depending on the polarisation, it reflects 72% across c and 66% along c, a contrast of 6 points.", "Between 0.5 and 5 eV, a small sphere of it in water absorbs with its most prominent peak at 3.24 eV, where its cross-section for each volume is 69 μm² per μm³ and ε is −2.6 + 4.4i. The sphere's plasmon needs ε₁ near −3.5 and a small ε₂.", "From 4.98 eV to 5.49 eV, ε₁ is negative for one polarisation and positive for another, and that is the widest of several such stretches. But to count as hyperbolic it has to be larger in size than ε₂ in both, and no such range is 0.05 eV wide. Within that stretch it comes nearest at 5.26 eV, where ε is 1.2 + 6.8i across c and −0.92 + 5.3i along c."]}, "run_times": {"this_property": ["r²SCAN single point with independent-particle optics (16 atoms, 150 k-points, 363 bands, k·p interpolation between the k-points): 3.9 min on 4 vCPUs (Intel Xeon)."]}}